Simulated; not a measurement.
{"formula": "YSc2Ni4Ge4", "space_group": "Immm", "property": "optical response and colour of a metal", "method": {"name": "r²SCAN", "program": "dft", "known_error": "In our tests on 21 metals, its reflectance near 633 nm missed the measured one by 4 percentage points in the median, but by 19 to 28 in copper, TiN and AuAl₂, and in an earlier test by 38 in VN."}, "notes": ["The spectrum is that of independent particles, without local fields or spin–orbit coupling. The free electrons' damping isn't calculated, but taken as 0.1 eV. The transitions between bands are smeared by 0.1 eV, and their lifetimes, which would smooth peaks and dips, are left out.", "A reflectance is a flat surface's at normal incidence, and the colour is that of its mirror reflection in daylight. They and ε are means over polarisations. The film is free-standing and has that mean ε, and the sunlight is AM1.5G. The sphere is far smaller than the wavelength, and a value for a range is a mean over photon energy.", "The lowest plasmon is taken as the first energy at which ε₁ rises through zero with an ε₂ under 2, or under 5 if that zero is sharp. The strongest peak of energy loss can lie far higher. Over 8 eV ε₁ often grazes zero, so the plasmon can be many eV wide, and another zero could have counted. Its energy hasn't been tested against measurement."], "values": {"unscreened_plasma_energy_of_free_electrons_eV": 2.66, "least_unscreened_plasma_energy_over_polarisations_eV": 2.03, "polarisation_of_plasmon_and_onset": "along a", "lowest_plasmon_eV": 16.72, "interband_onset_eV": null, "reflectance_percent": {"450 nm": 49, "550 nm": 48, "633 nm": 50, "650 nm": 50}, "permittivity_at_633_nm": {"ε1": 6.8, "ε2": 20}, "interband_ε2": {"0.5 eV": 23, "0.75 eV": 18, "1 eV": 18, "1.25 eV": 25, "1.5 eV": 19, "2 eV": 20, "3 eV": 16, "5 eV": 9.7}, "colour_CIELAB": {"L*": 75, "a*": 1, "b*": -1, "C*": 1}, "sunlight_absorbed_by_an_opaque_piece_percent": 50, "daylight_through_a_10_nm_film_percent": 24, "width_of_hyperbolic_range_eV": 0.0, "absorption_of_a_small_sphere_in_water_um2_per_um3": {"400 to 700 nm": 13, "700 to 1350 nm": 4.3}, "mean_interband_ε2_from_800_to_2500_nm": 21}, "structure": {"cell": {"a": 3.921, "b": 6.685, "c": 12.952}, "sites": [["Y", "2a", 0, 0, 0], ["Sc", "4j", 0.5, 0, 0.3728], ["Ni", "8l", 0, 0.3035, 0.3214], ["Ge", "4h", 0, 0.1872, 0.5], ["Ge", "4i", 0, 0, 0.2228]], "relaxed_in": "r²SCAN", "starting_structure": "a calculated one from the Open Quantum Materials Database"}, "ground_state": {"method": "r²SCAN", "program": "dft", "energy_above_hull_meV_per_atom": 2, "magnetic_order": "none"}, "notes_on_the_results": {"notes": ["The free electrons' plasma energy is 2.66 eV (3.3 along a, 2.0 along b and 2.5 along c). The plasmon is given for light polarised along a, where the crystal conducts best. That polarisation's ε₁ first rises through zero at 0.76 eV, but with an ε₂ of 15 that is too damped to count as a plasmon. The lowest zero that is sharp, or has little loss, is the plasmon at 16.72 eV.", "Up to 8 eV, the mean ε₂ of the transitions between bands has a local peak of 25 at 1.2 eV. For light polarised along a, the ε₂ of the transitions between bands is already over 1 at 0.3 eV, the lowest energy that is looked at, so no onset is given. A clear window, in which it stays under 1 just above the plasmon, is looked for only where the plasmon lies under 5 eV.", "At 633 nm, depending on the polarisation, it reflects 48% along a, 51% along b and 50% along c, a contrast of 2 points by the unrounded values.", "The absorption of a small sphere of it in water has no strong, clear peak between 0.5 and 5 eV, but rises to 49 μm² per μm³ by 5 eV. The sphere's plasmon needs ε₁ near −3.5 and a small ε₂.", "From 4.95 eV to 5.79 eV, ε₁ is negative for one polarisation and positive for another, and that is the widest of several such stretches. But to count as hyperbolic it has to be larger in size than ε₂ in both, and no such range is 0.05 eV wide. Within that stretch it comes nearest at 5.65 eV, where ε is −1.1 + 8.4i along a, −1.1 + 9.5i along b and 1.3 + 9.0i along c."]}, "run_times": {"this_property": ["r²SCAN single point with independent-particle optics (11 atoms, 432 k-points, 169 bands, k·p interpolation between the k-points): 2.3 min on 4 vCPUs (AMD EPYC)."]}}